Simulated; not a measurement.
{"series": "Capture at the (-3/-4) level of Ru on a cation's site, in several hosts", "what_changes": "the host", "about": "These values are gathered from the members' own records, and the series may have further members that aren't given here. A pair of members is compared in the methods that have both. The methods disagree on it if two put it in opposite orders, each by more than any stated margin, and it's otherwise too close to tell if one is within that margin. Signs are counted likewise. A percentage is null where the mean size is within the margin. Agreement between methods doesn't show that they're right.", "quantities": [{"quantity": "the level above the valence band, in eV", "methods_and_checks": ["DFT, in supercells of 120 to 224 sites, with the screened hybrid HSE06, r²SCAN with 1/ε∞ of exact exchange (DD-r²SCAN), the middle-range hybrid HISS and plain r²SCAN. Each has its own band edges and its own curves, along the line between the two charges' minima. A small v is a vacancy. HSE06's levels passed their lab check, missing 55 measured ones, mostly in Si, Ge and GaN, by 0.13 eV on average (10% of the gap), while HISS's and r²SCAN's failed it. HSE06's differences within a host missed by 0.14 eV, nearly their own mean size, its only three in oxides were about 0.4 eV too shallow, and no gate oxide or silicon nitride was checked."], "members": [{"member": "Ru_Hf in monoclinic HfO₂", "note": "-3 is never the stable charge. Its own record has further notes.", "HSE06": 4.78, "DD-r²SCAN": 5.36, "HISS": 5.67, "r²SCAN": 3.86}, {"member": "Ru_Al in α-Al₂O₃", "note": "-3 is never the stable charge. -4 is never the stable charge. Its own record has further notes.", "HSE06": 7.82, "DD-r²SCAN": 9.3, "HISS": 8.85, "r²SCAN": 6.95}], "agreement": {"margin": 0.03, "all methods": {"on_each_member's_sign": {"agree": 2, "disagree": 0}, "on_each_pair's_order": {"agree": 1, "disagree": 0}}, "DD-r²SCAN against HSE06": {"on_each_member's_sign": {"agree": 2, "disagree": 0}, "on_each_pair's_order": {"agree": 1, "disagree": 0}, "mean_difference": 1.03, "mean_absolute_difference_as_percent_of_the_mean_size": 16.3, "mean_absolute_difference_in_changes_between_members_as_percent_of_their_mean_size": 29.6}, "HISS against HSE06": {"on_each_member's_sign": {"agree": 2, "disagree": 0}, "on_each_pair's_order": {"agree": 1, "disagree": 0}, "mean_difference": 0.96, "mean_absolute_difference_as_percent_of_the_mean_size": 15.2, "mean_absolute_difference_in_changes_between_members_as_percent_of_their_mean_size": 4.6}, "r²SCAN against HSE06": {"on_each_member's_sign": {"agree": 2, "disagree": 0}, "on_each_pair's_order": {"agree": 1, "disagree": 0}, "mean_difference": -0.895, "mean_absolute_difference_as_percent_of_the_mean_size": 14.2, "mean_absolute_difference_in_changes_between_members_as_percent_of_their_mean_size": 1.6}}}, {"quantity": "the mean of the two charges' relaxation energies, in eV", "methods_and_checks": ["DFT, in supercells of 120 to 224 sites, with the screened hybrid HSE06, r²SCAN with 1/ε∞ of exact exchange (DD-r²SCAN), the middle-range hybrid HISS and plain r²SCAN. Each has its own band edges and its own curves, along the line between the two charges' minima. A small v is a vacancy. These missed their lab check: 20 in HSE06, mostly in GaN, were too large by 0.17 eV on average (53% of their mean), as an offset and not a factor, though changes within a host were good to 28%."], "members": [{"member": "Ru_Hf in monoclinic HfO₂", "note": "-3 is never the stable charge. Its own record has further notes.", "HSE06": 1.75, "DD-r²SCAN": 1.84, "HISS": 1.95}, {"member": "Ru_Al in α-Al₂O₃", "note": "-3 is never the stable charge. -4 is never the stable charge. Its own record has further notes. HSE06's, DD-r²SCAN's and r²SCAN's rest on an extended curve.", "HSE06": 2.75, "DD-r²SCAN": 2.88, "HISS": 2.82}]}, {"quantity": "the classical barrier to capturing an electron, in eV, where the level is in the gap and the curves give one under 2.5", "methods_and_checks": ["DFT, in supercells of 120 to 224 sites, with the screened hybrid HSE06, r²SCAN with 1/ε∞ of exact exchange (DD-r²SCAN), the middle-range hybrid HISS and plain r²SCAN. Each has its own band edges and its own curves, along the line between the two charges' minima. A small v is a vacancy. These missed their lab check: half of 16 in HSE06 were 0.12 to 2.3 eV where the measured activation energy is under 0.09, so a high one doesn't show that the real capture is slow."], "members": [{"member": "Ru_Hf in monoclinic HfO₂", "note": "-3 is never the stable charge. Its own record has further notes."}, {"member": "Ru_Al in α-Al₂O₃", "note": "-3 is never the stable charge. -4 is never the stable charge. Its own record has further notes."}]}]}